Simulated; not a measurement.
{"formula": "SrPt2Al2", "space_group": "P4/nmm", "property": "Bader charges", "method": {"name": "r²SCAN, with Bader's analysis of the density", "program": "our DFT code", "known_error": "In our tests on over 100 crystals, our DFT code's and VASP's mean charges of an element differed by 0.01 e in the median, and by about 0.3 e at most, in perchlorates, where our DFT code's match a calculation with all the electrons."}, "notes": ["Sites are numbered by element in the order of the structure's list, and are given only where an element's atoms differ by 0.05 e or more.", "A Bader charge is not an oxidation state: in a salt it's usually smaller, and in an alloy it also counts how the atoms share the space.", "Our own script averages the atoms' charges, and gives any maximum of the density on a bond between two like atoms of a non-metal or metalloid to those atoms.", "Electrons between the atoms, as in an electride, count as an atom's unless the density has a maximum there.", "The values leave out spin–orbit coupling."], "caution": "The crystal's structure or ground state is in some doubt; see the notes after the results.", "values": {"mean_charges_e": {"Sr": 1.42, "Pt": -2.52, "Al": 1.81}, "charges_of_unlike_sites_e": {"Pt1": -1.97, "Pt2": -3.07, "Al1": 1.74, "Al2": 1.88}, "mean_basin_volumes_Å3": {"Sr": 17.6, "Pt": 32.7, "Al": 7.9}}, "structure": {"origin_choice": 2, "cell": {"a": 4.419, "c": 10.112}, "sites": [["Sr", "2c", 0.25, 0.25, 0.2439], ["Pt", "2a", 0.75, 0.25, 0], ["Pt", "2c", 0.25, 0.25, 0.6286], ["Al", "2b", 0.75, 0.25, 0.5], ["Al", "2c", 0.25, 0.25, 0.8805]], "relaxed_in": "r²SCAN", "starting_structure": "a calculated one from the Alexandria database"}, "ground_state": {"method": "r²SCAN", "program": "our DFT code", "energy_above_hull_meV_per_atom": 11, "magnetic_order": "none"}, "notes_on_the_results": {"notes": ["The remaining notes are on the crystal's structure and ground state.", "The crystal lies 11 meV per atom above another structure of this formula, one from OQMD in space group I4/mmm."]}, "run_times": {"this_property": ["Our DFT code, r²SCAN single point with Bader charges (10 atoms, 432 k-points): 24 s on 4 vCPUs (AMD EPYC)."]}}